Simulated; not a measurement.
{"formula": "Ba2Pd3AuIn4", "space_group": "P-4m2", "property": "Mössbauer parameters", "of": {"nucleus": "197Au"}, "method": {"name": "r²SCAN", "program": "dft", "known_error": "Those of linear gold(I) were 11 to 38% too small, and those of square-planar gold(III) up to 1.9 mm/s off, most of all where the measured one is near zero."}, "notes": ["Spin–orbit coupling is left out, which can move the gradients at and beside Au and In. In our tests it moved some heavy elements' by next to nothing, and Bi's in Bi₂Se₃ by over half.", "The line was fitted to shifts from −1.47 to +2.45 mm/s, so one outside that range may be further off."], "values": {"sites": {"Au": {"isomer_shift_mm_per_s": null, "quadrupole_splitting_mm_per_s": 2.35, "Vzz_1e21_V_per_m2": 22.2, "asymmetry": 0, "Vzz_axis": "along c"}}}, "structure": {"cell": {"a": 4.898, "c": 10.495}, "sites": [["Ba", "2g", 0, 0.5, 0.2397], ["Pd", "1a", 0, 0, 0], ["Pd", "2g", 0, 0.5, 0.6201], ["Au", "1b", 0.5, 0.5, 0], ["In", "1c", 0.5, 0.5, 0.5], ["In", "1d", 0, 0, 0.5], ["In", "2g", 0, 0.5, 0.8777]], "relaxed_in": "r²SCAN", "starting_structure": "a calculated one from the Alexandria database"}, "ground_state": {"method": "r²SCAN", "program": "dft", "energy_above_hull_meV_per_atom": 22, "magnetic_order": "none"}, "notes_on_the_results": {"notes": ["The parameters are for atoms at rest. Velocities are for the γ ray of 77.3 keV. The splitting has the sign of eQVzz, for the ground level's tabulated quadrupole moment Q of +547 mb (Stone, IAEA, INDC(NDS)-0833, 2021).", "At Au the isomer shift comes out as +4.55 mm/s.", "By Löwdin's projections in the DFT code, Au's d orbitals hold 9.66 electrons, and dxy + dx²−y² − (dxz + dyz)/2 − dz² is −0.02, with z along the axis of Vzz. These counts move charge from anions to cations, so they compare only between sites with like neighbours, and to about 0.03 electron. A positive imbalance makes Vzz more positive, but uneven p orbitals, which aren't counted, often outweigh it.", "The isomer shift is against a source in Pt, from the density at the nucleus by a straight line that is fitted to the measured shifts of 12 sites. It misses those by nearly a fifth of their range, so the shift isn't given as a value."]}, "run_times": {"this_property": ["r²SCAN single point with electric field gradients (10 atoms, 1,568 k-points): 3.4 min on 4 vCPUs (Intel Xeon).", "r²SCAN single point with electric field gradients on a coarser k-mesh as a check (10 atoms, 726 k-points): 1.8 min on 4 vCPUs (Intel Xeon).", "r²SCAN single point (10 atoms, 384 k-points): 56 s on 4 vCPUs (AMD EPYC).", "Together these used 24 vCPU-minutes."]}}